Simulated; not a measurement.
{"formula": "InVF6", "space_group": "Fm-3m", "property": "magnetic ground state among collinear orders", "method": {"name": "r²SCAN+U (U = 1 eV on V)", "program": "dft", "known_error": "On oxides and halides with a U in our tests, it told rightly whether a magnet has a net moment or is an antiferromagnet in 158 of 184, missed measured ordered moments by 0.3 μB on average, and gave an order to 10 of 11 that really have none. Its competing phases and elements may have used one too. Put on one zero, their energies agreed within 0.13 meV per atom in nine of ten, but about one magnetic run in fifty ended in another state."}, "notes": ["The moments are spins alone, and a site's is that within a sphere whose radius is about 0.4 of its atom's shortest bond.", "In our tests on five chlorides and bromides, the gap in r²SCAN with a U was up to 1.5 eV too narrow. We have tested no fluoride, whose gap may be several eV too narrow."], "caution": "Some of these results are doubtful; see the notes after them.", "values": {"magnetic_order": "ferromagnetic", "kind_of_order_is_decided_in_this_method": false, "net_moment_μB_per_formula_unit": 2.0, "magnetisation_T": 0.18, "site_moments_μB": {"V": 1.55}, "list_of_orders": [{"order": "parallel spins", "energy_meV_per_magnetic_atom": 0}, {"order": "spins opposed in half of the V–V pairs at 5.66 Å", "energy_meV_per_magnetic_atom": 0.0}, {"order": "spins opposed in 2/3 of the V–V pairs at 5.66 Å", "energy_meV_per_magnetic_atom": 0.0}, {"order": "no moments", "energy_meV_per_magnetic_atom": 2252}]}, "structure": {"cell": {"a": 8.011}, "sites": [["In", "4a", 0, 0, 0], ["V", "4b", 0.5, 0.5, 0.5], ["F", "24e", 0.258, 0, 0]], "relaxed_in": "r²SCAN+U (U = 1 eV on V)", "starting_structure": "a calculated one from the Alexandria database"}, "ground_state": {"method": "r²SCAN+U", "program": "dft", "energy_above_hull_meV_per_atom": 24}, "notes_on_the_results": {"notes": ["By their coarse meshes of k-points, the list's energies can be several meV off.", "The lowest orders that were compared lie within 1 meV per magnetic atom of each other, so in this method the crystal would order only below about 10 K, if at all, unless other pairs of spins couple more strongly.", "The magnetic order is undecided, since the lowest states are too close to rank with confidence. One of them has opposed spins and no net moment, and the values are for another.", "This is the lowest state found from four collinear starts. The list's distances and energies, per V, are from rougher runs with fewer k-points, on the structure relaxed from parallel spins. With the full k-points, and relaxed only where that promised a gain, the best other state lies within 0.1 meV per V of it. The gap depends on the order: in r²SCAN+U and on the same k-points, another state, with opposed spins and no net moment, has a gap that is 0.10 eV wider. In the list, the state at +2252 is a metal.", "The electrons with a U may settle in several states, and this is the lowest that a search found in this cell. The orbitals with a U have less symmetry than the starting structure, and the atoms were free to follow. A run that starts from free atoms' orbitals, with high parallel spins, ends instead in a metal. That lies 72 meV per atom above the lowest state that a search of the orbitals finds, with both on a starting guess that a learned potential had relaxed and DFT hadn't."]}}